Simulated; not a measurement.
{"formula": "Ni3Al2", "space_group": "P6_3/mmc", "property": "Bader charges", "method": {"name": "r²SCAN, with Bader's analysis of the density", "program": "our DFT code", "known_error": "In our tests on over 100 crystals, our DFT code's and VASP's mean charges of an element differed by 0.01 e in the median, and by about 0.3 e at most, in perchlorates, where our DFT code's match a calculation with all the electrons."}, "notes": ["A Bader charge is not an oxidation state: in a salt it's usually smaller, and in an alloy it also counts how the atoms share the space.", "Our own script averages the atoms' charges, and gives any maximum of the density on a bond between two like atoms of a non-metal or metalloid to those atoms.", "Electrons between the atoms, as in an electride, count as an atom's unless the density has a maximum there."], "caution": "The crystal's structure or ground state is in some doubt; see the notes after the results.", "values": {"mean_charges_e": {"Ni": -1.25, "Al": 1.87}, "mean_basin_volumes_Å3": {"Ni": 16.2, "Al": 7.1}}, "structure": {"cell": {"a": 4.92, "c": 12.012}, "sites": [["Ni", "12k", 0.1658, 0.3316, 0.0868], ["Al", "2b", 0, 0, 0.25], ["Al", "2c", "1/3", "2/3", 0.25], ["Al", "4f", "1/3", "2/3", 0.5866]], "relaxed_in": "r²SCAN", "starting_structure": "a guess, made by putting other elements into a known structure and scaling its cell"}, "ground_state": {"method": "r²SCAN", "program": "our DFT code", "energy_above_hull_meV_per_atom": 91, "magnetic_order": "none"}, "notes_on_the_results": {"notes": ["The remaining notes are on the crystal's structure and ground state.", "Another structure of this formula, one from the Materials Project in space group P4/mmm, lies 31 meV per atom below the crystal."]}, "run_times": {"this_property": ["Our DFT code, r²SCAN single point with Bader charges (20 atoms, 400 k-points): 69 s on 4 vCPUs (Intel Xeon)."]}}